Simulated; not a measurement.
{"formula": "Cs4AuI7", "space_group": "C2/m", "property": "Mössbauer parameters", "of": {"nucleus": "197Au"}, "method": {"name": "r²SCAN+rVV10", "program": "dft", "known_error": "Those of linear gold(I) were 11 to 38% too small, and those of square-planar gold(III) up to 1.9 mm/s off, most of all where the measured one is near zero."}, "notes": ["Spin–orbit coupling is left out, which can move the gradients at and beside Au and I. In our tests it moved some heavy elements' by next to nothing, and Bi's in Bi₂Se₃ by over half."], "caution": "The crystal's structure or ground state is in some doubt; see the notes after the results.", "values": {"sites": {"Au": {"isomer_shift_mm_per_s": null, "quadrupole_splitting_mm_per_s": -2.95, "Vzz_1e21_V_per_m2": -27.7, "asymmetry": 0.16, "Vzz_axis": "towards a neighbouring I"}}}, "structure": {"cell": {"a": 18.97, "b": 6.063, "c": 12.25, "beta": 119.07}, "sites": [["Cs", "4i", 0.2837, 0, 0.7089], ["Cs", "4i", 0.4486, 0, 0.2617], ["Au", "2a", 0, 0, 0], ["I", "2b", 0, 0.5, 0], ["I", "4i", 0.0698, 0, 0.2444], ["I", "4i", 0.2355, 0, 0.9904], ["I", "4i", 0.3457, 0, 0.4527]], "relaxed_in": "r²SCAN+rVV10", "starting_structure": "a calculated one from the Alexandria database"}, "ground_state": {"method": "r²SCAN+rVV10", "program": "dft", "energy_above_hull_meV_per_atom": 80, "magnetic_order": "none", "kind_of_order_is_decided_in_this_method": false}, "notes_on_the_results": {"notes": ["The parameters are for atoms at rest. Velocities are for the γ ray of 77.3 keV. The splitting has the sign of eQVzz, for the ground level's tabulated quadrupole moment Q of +547 mb (Stone, IAEA, INDC(NDS)-0833, 2021).", "At Au the isomer shift comes out as +0.15 mm/s.", "By Löwdin's projections in the DFT code, Au's d orbitals hold 9.68 electrons, and dxy + dx²−y² − (dxz + dyz)/2 − dz² is +0.18, with z along the axis of Vzz. These counts move charge from anions to cations, so they compare only between sites with like neighbours, and to about 0.03 electron. A positive imbalance makes Vzz more positive, but uneven p orbitals, which aren't counted, often outweigh it.", "The isomer shift is against a source in Pt, from the density at the nucleus by a straight line that is fitted to the measured shifts of 12 sites. It misses those by nearly a fifth of their range, so the shift isn't given as a value.", "The remaining notes are on the crystal's structure and ground state.", "The ground state's bands, in r²SCAN+rVV10, touch or overlap only slightly, and that functional can close a real gap."]}, "run_times": {"this_property": ["r²SCAN+rVV10 single point with electric field gradients (12 atoms, 360 k-points): 35 s on 16 vCPUs (Intel Xeon).", "r²SCAN+rVV10 single point with electric field gradients on a coarser k-mesh as a check (12 atoms, 144 k-points): 81 s on 4 vCPUs (Intel Xeon).", "r²SCAN+rVV10 single point (12 atoms, 144 k-points, spin-polarised): 2.0 min on 16 vCPUs (Intel Xeon).", "Together these used 46 vCPU-minutes."]}}